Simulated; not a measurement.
{"formula": "Ca3Ac2PuN6", "space_group": "C2/m", "property": "relaxed structure and formation energy", "method": {"name": "r²SCAN", "program": "dft", "known_error": "On compounds of Pa to Cm in our tests, with or without rVV10, it missed over 50 measured formation enthalpies by 0.07 to 0.08 eV per atom and 147 volumes by 2.2% on average."}, "notes": ["A learned potential took the relaxation's first steps, and DFT finished it. No distortion of lower symmetry was looked for, except any that an order of spins or orbitals brings, so the crystal may be unstable against one.", "The values with spin–orbit coupling rest on a further run, with no atom moved and the spins started along c. All the others leave it out. With Pa to Cm we haven't tested the coupling's effect on the formation energy against measurement, and it can differ much between functionals and between programs.", "The hull is built from a list of measured and predicted phases of these elements, in the same method. Most of those were relaxed by a learned potential and then loosely by DFT, which in a few left the potential's cell as it was.", "In our tests the cohesive energies of Th to Cm missed by up to 1 eV per atom.", "The density takes Pu's mass number as 244.", "A label such as Ca1 counts that element's sites, in the structure's order.", "The formation energy is relative to fcc Ca, fcc Ac, distorted δ-Pu (not its usual form, antiferromagnetic in r²SCAN, unlike the real metal) and N₂ molecules.", "Our list of phases has no other structure of this formula, so none was compared.", "A partly filled 5f shell has several states in r²SCAN, and a calculation can end in one that is up to 0.1 eV per atom above the lowest, with another gap and another ranking of the magnetic orders.", "The moments on plutonium are the spins alone, without the orbital moment, which opposes the spin and is usually as large or larger. The real moments on plutonium, and their order, may be quite different, or they may vanish.", "Actinium and plutonium have no stable isotopes, so this crystal is radioactive.", "r²SCAN can choose the wrong magnetic order, or give one to a crystal that really has none."], "values": {"formation_energy_eV_per_atom": -1.201, "energy_above_hull_meV_per_atom": 74, "cohesive_energy_eV_per_atom": 4.97, "band_gap_eV": 0.65, "gap_is_direct": false, "least_direct_gap_eV": 0.84, "density_g_per_cm3": 7.23, "volume_Å3_per_atom": 17.26, "magnetic_order": "antiferromagnetic", "kind_of_order_is_decided_in_this_method": true, "net_moment_μB_per_formula_unit": 0.0, "formation_energy_with_spin_orbit_eV_per_atom": -1.238, "band_gap_with_spin_orbit_eV": 0.57, "dimensions_of_bonding": 3, "is_polar": false, "nearest_neighbours_Å": {"Pu–N": 2.17, "Ca–N": 2.42, "Ac–N": 2.6}, "neighbours": {"Ca1": "6 N (4 at 2.57 and 2 at 2.72 Å) [CaN₆ octahedron, angles 73 to 107°]", "Ca2": "6 N (2 at 2.42, 2 at 2.50 and 2 at 3.24 Å) and 1 Ca at 3.23 Å [CaN₆ octahedron, uneven bonds, angles 79 to 97°]", "Ac": "6 N (2 at 2.60, 2 at 2.66 and 2 at 2.71 Å), 6 Ca (2 at 3.60, 2 at 3.61 and 2 at 3.75 Å), 3 Pu (2 at 3.68 and 1 at 3.76 Å) and 3 Ac (2 at 3.69 and 1 at 3.74 Å) [AcN₆ octahedron, angles 69 to 102°]", "Pu": "6 N (4 at 2.17 and 2 at 2.39 Å), 6 Ca (4 at 3.48 and 2 at 3.60 Å) and 6 Ac (4 at 3.68 and 2 at 3.76 Å) [PuN₆ octahedron, uneven bonds]", "N1": "1 Pu at 2.39 Å, 3 Ca (2 at 2.42 and 1 at 2.72 Å) and 2 Ac at 2.60 Å", "N2": "1 Pu at 2.17 Å, 3 Ca (1 at 2.50, 1 at 2.57 and 1 at 3.24 Å) and 2 Ac at 2.66 and 2.71 Å"}, "lowest_mixture_of_other_formulas": [{"formula": "Ca3PuN4", "space_group": "I4/mmm", "share_of_atoms": 0.667, "formation_energy_eV_per_atom": -1.268, "structure_is_by_analogy": true}, {"formula": "AcN", "space_group": "P6_3mc", "share_of_atoms": 0.333, "formation_energy_eV_per_atom": -1.291, "structure_is_from": "the Materials Project"}], "energy_above_that_mixture_meV_per_atom": 74}, "structure": {"cell": {"a": 6.342, "b": 11.267, "c": 6.156, "beta": 109.65}, "sites": [["Ca", "2a", 0, 0, 0], ["Ca", "4g", 0, 0.3568, 0], ["Ac", "4h", 0, 0.166, 0.5], ["Pu", "2d", 0, 0.5, 0.5], ["N", "4i", 0.265, 0, 0.7332], ["N", "8j", 0.2074, 0.3644, 0.7189]], "relaxed_in": "r²SCAN", "before_relaxation": {"source": "a calculated one from the Alexandria database", "space_group": "C2/m", "cell": {"a": 6.36, "b": 11.283, "c": 6.158, "beta": 109.54}, "sites": [["Ca", "2a", 0, 0, 0], ["Ca", "4g", 0, 0.3543, 0], ["Ac", "4h", 0, 0.1673, 0.5], ["Pu", "2d", 0, 0.5, 0.5], ["N", "4i", 0.2719, 0, 0.7258], ["N", "8j", 0.2101, 0.3622, 0.7207]]}}, "notes_on_the_results": {"notes": ["Through its 6 N, each Ca shares edges with 6 Ca, 4 Ac and 2 Pu, and corners with 4 Ac and 2 Pu. Through its 6 N, Ac shares edges with 6 Ca, 3 Ac and 3 Pu, and corners with 6 Ca. Through its 6 N, Pu shares edges with 6 Ca and 6 Ac, and corners with 6 Ca.", "Its gap is called direct or indirect in the zone of the magnetic cell, which is twice as large as the crystal's primitive cell and folds its bands. r²SCAN puts the filled 5f levels of plutonium too high and the empty ones too low, so the real gap may be much wider than r²SCAN's."]}, "run_times": {"relaxation_and_ground_state": ["The learned potential PET-OMat, first guess at the structure, which DFT may not use (12 atoms): 6 s on 4 vCPUs (AMD EPYC).", "r²SCAN single point, 3 runs (12 atoms): from 8 s (4×4×4 k-mesh, light settings) to 70 s (48 k-points, spin-polarised) on 4 vCPUs, summing to 93 s.", "r²SCAN single point, 13 runs (spin-polarised): from 11 s to 83 s (both of those: 24 atoms, 32 k-points, light settings) on 16 vCPUs, summing to 9.3 min.", "r²SCAN relaxation (12 atoms, 96 k-points, spin-polarised, 10 steps): 2.4 min on 16 vCPUs (Intel Xeon).", "r²SCAN single point with band energies, 4 runs (24 atoms, spin-polarised): from 35 s (32 k-points, bands at 13 k-points) to 1.7 min (96 k-points, bands at 27 k-points) on 16 vCPUs (Intel Xeon), summing to 5.7 min.", "r²SCAN+SOC single point with band energies (24 atoms, 32 k-points, bands at 13 k-points): 5.6 min on 16 vCPUs (Intel Xeon).", "Together these used 6.2 vCPU-hours."]}}